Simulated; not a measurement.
{"formula": "AlVO3", "space_group": "P-1", "property": "band gap", "method": {"name": "HSE06, without phonons or spin–orbit coupling", "program": "dft", "known_error": "In our tests on seven magnetic oxides of Ti or V, HSE06's gap was 0.9 to 2.2 eV wider than the measured one."}, "notes": ["Whether the gap is direct is judged in the zone of the magnetic cell, which is twice as large as the crystal's primitive cell and folds its bands.", "Excitations within a partly filled d shell can absorb light far below this gap.", "The remaining notes are on the crystal's structure and ground state.", "The crystal's structure is within 0.1 Å of space group R-3.", "r²SCAN+U can choose the wrong magnetic order, or give one to a crystal that really has none.", "With a U, an order of the d orbitals can distort a crystal far more than it really does."], "caution": "The crystal's structure or ground state is in some doubt; see the notes after the results.", "structure": {"cell": {"a": 4.886, "b": 4.89, "c": 5.285, "alpha": 90.08, "beta": 116.94, "gamma": 119.83}, "sites": [["Al", "2i", 0.1996, 0.3505, 0.05], ["V", "2i", 0.2042, 0.8486, 0.5552], ["O", "2i", 0.0057, 0.058, 0.2398], ["O", "2i", 0.2865, 0.7311, 0.236], ["O", "2i", 0.3254, 0.5559, 0.763]], "relaxed_in": "r²SCAN+U (U = 1 eV on V)", "starting_structure": "a calculated one from the Materials Project"}, "values": {"band_gap_eV": 2.89, "gap_type": "indirect", "least_direct_gap_eV": 2.99, "sizes_of_the_largest_moments_within_atomic_spheres_μB": {"V": 1.5}}, "ground_state": {"method": "r²SCAN+U", "program": "dft", "energy_above_hull_meV_per_atom": 22, "band_gap_eV": 1.38, "magnetic_order": "antiferromagnetic", "kind_of_order_is_decided_in_this_method": false}, "notes_on_the_results": {"notes": ["The remaining notes are on the crystal's structure and ground state.", "The crystal's relaxation began in space group R-3 with 10 atoms in the primitive cell, and didn't keep that symmetry.", "Learned potentials relaxed some other structures of this formula and put them higher, and DFT didn't calculate them, so one may still be lower.", "The magnetic order is undecided, since the states that were compared may fill their orbitals differently."]}, "run_times": {"this_property": ["HSE06 single point with band energies (20 atoms, 48 k-points, bands at 4 k-points, spin-polarised): 2.9 min on 16 vCPUs (AMD EPYC)."]}}